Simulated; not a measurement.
{"formula": "ZrTiTe3", "space_group": "P2_1/m", "property": "band gap", "method": {"name": "HSE06, without phonons or spin–orbit coupling", "program": "dft", "known_error": "In our tests HSE06 left no gap in two magnets that are measured to have one of about 1 eV or more."}, "notes": ["The calculation keeps the crystal's symmetry, so it could miss a gap that needs orbitals or charges to order, or atoms to pair.", "The remaining notes are on the crystal's structure and ground state.", "r²SCAN+rVV10 can give a metal moments that are too large, or that the real one lacks, and can choose the wrong order."], "caution": "Some of these results are doubtful; see the notes after them.", "values": {"band_gap_eV": 0.0, "sizes_of_the_largest_moments_within_atomic_spheres_μB": {"Ti": 0.83, "Zr": 0.17}}, "structure": {"cell": {"a": 7.026, "b": 3.917, "c": 10.01, "beta": 103.97}, "sites": [["Zr", "2e", 0.2262, 0.25, 0.0007], ["Ti", "2e", 0.3793, 0.25, 0.3602], ["Te", "2e", 0.5161, 0.25, 0.8227], ["Te", "2e", 0.7612, 0.25, 0.4974], ["Te", "2e", 0.9829, 0.25, 0.192]], "relaxed_in": "r²SCAN+rVV10", "starting_structure": "a calculated one from the Alexandria database"}, "ground_state": {"method": "r²SCAN+rVV10", "program": "dft", "energy_above_hull_meV_per_atom": 17, "band_gap_eV": 0.0, "band_gap_with_spin_orbit_eV": 0.0, "magnetic_order": "antiferromagnetic", "kind_of_order_is_decided_in_this_method": false}, "notes_on_the_results": {"notes": ["HSE06's state is the lower of two that were found with the d or f orbitals filled differently, by 3 meV per atom.", "The remaining notes are on the crystal's structure and ground state.", "The magnetic order is undecided, since the lowest states are too close to rank with confidence."]}, "run_times": {"this_property": ["HSE06 single point with band energies, 2 runs (20 atoms, 36 k-points, bands at 13 k-points, spin-polarised): 3.3 to 9.2 min each on 32 vCPUs (Intel Xeon).", "PBEsol+U single point, 6 runs (20 atoms, 6 k-points, spin-polarised): 15 to 68 s each on 4 vCPUs (Intel Xeon), summing to 3.4 min.", "PBEsol+U search for the lowest filling of the orbitals (20 atoms, 6 k-points, spin-polarised, light settings): 22 min on 4 vCPUs (Intel Xeon).", "Together these used 8.3 vCPU-hours."]}}